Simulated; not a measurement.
{"formula": "PtIn6Ge2O9", "space_group": "Fm-3m", "property": "effective masses", "method": {"name": "r²SCAN without spin–orbit coupling or phonons, as the bare bands' conductivity masses, averaged over each edge's carriers at 300 K", "program": "The DFT code and BoltzTraP2 26.3.1", "known_error": "We have no test on the edges of a gap that may lie between d levels, whose masses depend strongly on the functional."}, "notes": ["The distance to the next band is the least at one k-point, among the states within 0.1 eV of the edge.", "Spin–orbit coupling on its heavy atoms can change the masses markedly.", "Coordinates of k are in the reciprocal axes of the conventional cell.", "The remaining notes are on the crystal's structure and ground state.", "The gap of an oxide of Zn, Cd, In or tetravalent Sn in r²SCAN is often half the real one."], "caution": "Some of these results are doubtful; see the notes after them.", "structure": {"cell": {"a": 10.1}, "sites": [["Pt", "4a", 0, 0, 0], ["In", "24e", 0.2615, 0, 0], ["Ge", "8c", 0.25, 0.25, 0.25], ["O", "4b", 0.5, 0.5, 0.5], ["O", "32f", 0.3504, 0.3504, 0.3504]], "relaxed_in": "r²SCAN", "starting_structure": "a measured one from the Crystallography Open Database"}, "values": {"electron_mass_mₑ": 0.24, "electron_density_of_states_mass_mₑ": 0.28, "effective_density_of_conduction_states_at_300_K_per_cm3": 3.7e+18, "conduction_bottom_at": "Γ", "distance_to_the_next_conduction_band_eV": 1.46, "hole_mass_mₑ": 2.7, "hole_density_of_states_mass_mₑ": 15, "effective_density_of_valence_states_at_300_K_per_cm3": 1.5e+21, "valence_top_at": "near k = (0.56, 0.56, 0.02)", "distance_to_the_next_valence_band_eV": 0.0}, "ground_state": {"method": "r²SCAN", "program": "dft", "energy_above_hull_meV_per_atom": 0, "magnetic_order": "none"}, "notes_on_the_results": {"notes": ["HSE06 puts the conduction bottom at X, so the electrons' masses may differ from these."]}, "run_times": {"this_property": ["r²SCAN single point with band energies, 2 runs (18 atoms, 4×4×4 k-mesh): 4 s (bands at 1 k-point) and 6 s (bands at 16 k-points) on 4 vCPUs (AMD EPYC).", "r²SCAN single point with band energies, 5 runs (18 atoms, 4×4×4 k-mesh): from 14 s (bands at 92 k-points) to 21 s (bands at 116 k-points) on 16 vCPUs (AMD EPYC), summing to 83 s.", "BoltzTraP2, band interpolation and Boltzmann transport (18 atoms, 4 bands, 433 irreducible k-points): 10 s on 4 vCPUs (AMD EPYC).", "Together these used 23 vCPU-minutes."]}}